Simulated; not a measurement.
{"formula": "V3Sb2", "space_group": "C2/m", "property": "magnetic ground state among collinear orders", "method": {"name": "r²SCAN", "program": "dft", "known_error": "On metals of V to Ni other than oxides and halides in our tests, it told rightly whether a magnet has a net moment or is an antiferromagnet in 82 of 96, made strong magnets' net moments 14% too large on average, and gave moments to 13 of 22 that have no magnetic order."}, "notes": ["The moments are spins alone, and a site's is that within a sphere whose radius is about 0.4 of its atom's shortest bond.", "A label such as V2 counts that element's sites, in the structure's order.", "The values with spin–orbit coupling rest on a further run, with no atom moved and the spins started along c. All the others leave it out.", "Moments that are too large can reverse the polarisation's sign, as they do in iron.", "In our tests r²SCAN made most magnetic metals' net moments too large, a few by over half. A weak moment can be several times too large, and even a large one may not be real.", "r²SCAN's large moments on V made several metals' volumes over 5% too large in our tests."], "caution": "Some of these results are doubtful; see the notes after them.", "structure": {"cell": {"a": 9.501, "b": 5.849, "c": 7.317, "beta": 112.96}, "sites": [["V", "4i", 0.0916, 0, 0.3485], ["V", "8j", 0.1464, 0.2471, 0.6768], ["Sb", "4i", 0.1646, 0, 0.0071], ["Sb", "4i", 0.393, 0, 0.6665]], "relaxed_in": "r²SCAN", "starting_structure": "a calculated one from the Materials Project"}, "values": {"magnetic_order": "ferrimagnetic", "kind_of_order_is_decided_in_this_method": true, "net_moment_μB_per_formula_unit": 1.91, "magnetisation_T": 0.24, "site_moments_μB": {"V2": 1.6, "V1": -1.48, "Sb2": -0.04}, "spin_polarisation_at_fermi_level_percent": -2, "with_spin_orbit": {"sizes_of_spin_moments_μB": {"V": {"from": 1.49, "to": 1.61}}, "net_spin_moment_μB_per_formula_unit": 1.95}, "without_it_on_the_same_k_points": {"sizes_of_spin_moments_μB": {"V": {"from": 1.49, "to": 1.61}}, "net_spin_moment_μB_per_formula_unit": 1.95}, "list_of_orders": [{"order": "spins opposed in 2/3 of the V–V pairs at 2.70 Å, 2/3 at 2.76 Å, 1/3 at 3.86 Å and none at 4.48 Å", "energy_meV_per_magnetic_atom": -57}, {"order": "the ground state's order (spins opposed in 2/3 of the V–V pairs at 2.70 Å, 2/3 at 2.76 Å, none at 3.86 Å and none at 4.48 Å)", "energy_meV_per_magnetic_atom": -50}, {"order": "spins opposed in 2/3 of the V–V pairs at 2.70 Å, 2/3 at 2.76 Å, none at 3.86 Å and all at 4.48 Å", "energy_meV_per_magnetic_atom": -37}, {"order": "spins opposed in 2/3 of the V–V pairs at 2.70 Å, 1/3 at 2.76 Å, all at 3.86 Å and all at 4.48 Å (0.8 to 1.1 μB on V)", "energy_meV_per_magnetic_atom": -18.2}, {"order": "parallel spins (0.3 μB on V)", "energy_meV_per_magnetic_atom": 0}]}, "measured": ["Measurements find no magnetic order, down to 1.8 K, from the magnetic susceptibility, on a polycrystal, for the crystal whose published structure has space group R-3m (Wang et al., arXiv:2110.13528, 2021)."], "ground_state": {"method": "r²SCAN", "program": "dft", "energy_above_hull_meV_per_atom": 36}, "notes_on_the_results": {"notes": ["By their coarse meshes of k-points, the list's energies can be several meV off.", "The polarisation is averaged over about 0.1 eV, and is negative since it favours the minority spin.", "The crystal's relaxation began in space group R-3m with 10 atoms in the primitive cell, and didn't keep that symmetry.", "Learned potentials relaxed some other structures of this formula and put them higher, and DFT didn't calculate them, so one may still be lower.", "Spins are opposed in all of the V1–V2 pairs at 2.63 Å and in all at 2.67 Å.", "This is the lowest state found from 24 collinear starts. The list's distances and energies, per V, are from rougher runs with fewer k-points, on one structure from earlier in the search, far from the final one. With the two compared states relaxed and with the full k-points, this state lies 46 meV per V below parallel spins. The order that is lowest in the list ends 23 meV per V above this one. The list leaves out further states, from +4.9 up.", "By our own fit to the orders' energies, the couplings compete. So a non-collinear order, which this search leaves out, may be lower."]}}